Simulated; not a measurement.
{"formula": "Au4InP10", "space_group": "R3m", "property": "optical response and colour of a metal", "method": {"name": "r²SCAN", "program": "dft", "known_error": "In our tests on 21 metals, its reflectance near 633 nm missed the measured one by 4 percentage points in the median, but by 19 to 28 in copper, TiN and AuAl₂, and in an earlier test by 38 in VN."}, "notes": ["The spectrum is that of independent particles, without local fields or spin–orbit coupling. The free electrons' damping isn't calculated, but taken as 0.1 eV. The transitions between bands are smeared by 0.1 eV, and their lifetimes, which would smooth peaks and dips, are left out.", "A reflectance is a flat surface's at normal incidence, and the colour is that of its mirror reflection in daylight. They and ε are means over polarisations. The film is free-standing and has that mean ε, and the sunlight is AM1.5G. The sphere is far smaller than the wavelength, and a value for a range is a mean over photon energy.", "r²SCAN puts the filled d bands of Au too high, so any transitions from them begin too low, in a true metal by some tenths of an eV.", "The lowest plasmon is taken as the first energy at which ε₁ rises through zero with an ε₂ under 2, or under 5 if that zero is sharp. The strongest peak of energy loss can lie far higher. Over 8 eV ε₁ often grazes zero, so the plasmon can be many eV wide, and another zero could have counted. Its energy hasn't been tested against measurement."], "values": {"unscreened_plasma_energy_of_free_electrons_eV": 2.02, "least_unscreened_plasma_energy_over_polarisations_eV": 1.24, "polarisation_of_plasmon_and_onset": "across c", "lowest_plasmon_eV": 16.29, "interband_onset_eV": null, "reflectance_percent": {"450 nm": 43, "550 nm": 41, "633 nm": 38, "650 nm": 38}, "permittivity_at_633_nm": {"ε1": 16, "ε2": 6.6}, "interband_ε2": {"0.5 eV": 13, "0.75 eV": 8.1, "1 eV": 3.4, "1.25 eV": 2.5, "1.5 eV": 4.3, "2 eV": 6.6, "3 eV": 15, "5 eV": 12}, "colour_CIELAB": {"L*": 70, "a*": 0, "b*": -3, "C*": 3}, "sunlight_absorbed_by_an_opaque_piece_percent": 62, "daylight_through_a_10_nm_film_percent": 34, "width_of_hyperbolic_range_eV": 0.0, "absorption_of_a_small_sphere_in_water_um2_per_um3": {"400 to 700 nm": 5.7, "700 to 1350 nm": 2.3}, "mean_interband_ε2_from_800_to_2500_nm": 5.4}, "structure": {"cell": {"a": 7.376, "c": 18.516}, "sites": [["Au", "3a", 0, 0, 0], ["Au", "9b", 0.1306, 0.8694, 0.4648], ["In", "3a", 0, 0, 0.5873], ["P", "3a", 0, 0, 0.1287], ["P", "9b", 0.158, 0.842, 0.3304], ["P", "9b", 0.1702, 0.8298, 0.8338], ["P", "9b", 0.1741, 0.8259, 0.9531]], "relaxed_in": "r²SCAN", "starting_structure": "a guess, made by putting other elements into another crystal's structure, and relaxing or resizing it with learned potentials"}, "ground_state": {"method": "r²SCAN", "program": "dft", "energy_above_hull_meV_per_atom": 18, "magnetic_order": "none"}, "notes_on_the_results": {"notes": ["The DFT code found the electrons' ground state again for the spectrum, with its own PAW datasets, at the structure that an earlier build had relaxed. The spectrum's ε₁ includes, at each photon energy, the part from the empty bands above those that are summed, and from the atoms' cores where their datasets allow that.", "The free electrons' plasma energy is 2.02 eV (2.3 across c and 1.2 along c). The plasmon is given for light polarised across c, where the crystal conducts best. That polarisation's ε₁ first rises through zero at 0.66 eV, but with an ε₂ of 14 that is too damped to count as a plasmon. The lowest zero that is sharp, or has little loss, is the plasmon at 16.29 eV.", "Up to 8 eV, the mean ε₂ of the transitions between bands has a local peak of 23 at 3.8 eV. For light polarised across c, the ε₂ of the transitions between bands is already over 1 at 0.3 eV, the lowest energy that is looked at, so no onset is given. A clear window, in which it stays under 1 just above the plasmon, is looked for only where the plasmon lies under 5 eV.", "At 633 nm, depending on the polarisation, it reflects 35% across c and 43% along c, a contrast of 8 points.", "Between 0.5 and 5 eV, a small sphere of it in water absorbs with its most prominent peak at 0.86 eV, where its cross-section for each volume is 5.3 μm² per μm³ and ε is 2.9 + 8.0i for the polarisation that absorbs most. By 5 eV that cross-section has risen further, to 45. The sphere's plasmon needs ε₁ near −3.5 and a small ε₂.", "From 0.3 eV, the lowest energy that is looked at, to 0.65 eV, ε₁ is negative for one polarisation and positive for another, and that is the widest of several such stretches. But to count as hyperbolic it has to be larger in size than ε₂ in both, and no such range is 0.05 eV wide. Within that stretch it comes nearest at 0.42 eV, where ε is −8.1 + 24i across c and 4.0 + 11i along c."]}, "run_times": {"this_property": ["r²SCAN single point with independent-particle optics (15 atoms, 6×6×6 k-mesh, 84 empty bands, k·p interpolation between the k-points): 25 s on 16 vCPUs (Intel Xeon)."]}}